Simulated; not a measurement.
{"formula": "YFeGa4", "space_group": "P2_1/m", "property": "Bader charges", "method": {"name": "r²SCAN, with Bader's analysis of the density", "program": "our DFT code", "known_error": "In our tests on over 100 crystals, our DFT code's and VASP's mean charges of an element differed by 0.01 e in the median, and by about 0.3 e at most, in perchlorates, where our DFT code's match a calculation with all the electrons."}, "notes": ["Sites are numbered by element in the order of the structure's list, and are given only where an element's atoms differ by 0.05 e or more.", "A Bader charge is not an oxidation state: in a salt it's usually smaller, and in an alloy it also counts how the atoms share the space.", "Our own script averages the atoms' charges, and gives any maximum of the density on a bond between two like atoms of a non-metal or metalloid to those atoms.", "Electrons between the atoms, as in an electride, count as an atom's unless the density has a maximum there.", "The remaining notes are on the crystal's structure and ground state.", "r²SCAN puts the magnetic metals Cr, Fe and Co too low in energy beside many of their compounds, so one that has been made can seem unstable, most of all where that element is among its competing phases.", "r²SCAN can give a metal moments that are too large, or that the real one lacks, and can choose the wrong order."], "structure": {"cell": {"a": 4.173, "b": 6.355, "c": 8.025, "beta": 103.64}, "sites": [["Y", "2e", 0.4, 0.25, 0.7656], ["Fe", "2e", 0.6782, 0.25, 0.4469], ["Ga", "2a", 0, 0, 0], ["Ga", "2e", 0.5677, 0.25, 0.1451], ["Ga", "4f", 0.1531, 0.0503, 0.3664]], "relaxed_in": "r²SCAN", "starting_structure": "a guess, made by putting other elements into another crystal's structure, and relaxing or resizing it with learned potentials"}, "values": {"mean_charges_e": {"Y": 1.61, "Fe": -0.3, "Ga": -0.33}, "charges_of_unlike_sites_e": {"Ga1": -0.4, "Ga2": -0.3, "Ga3": -0.31}, "mean_basin_volumes_Å3": {"Y": 15.7, "Fe": 14.3, "Ga": 18.4}}, "ground_state": {"method": "r²SCAN", "program": "our DFT code", "energy_above_hull_meV_per_atom": 73, "magnetic_order": "antiferromagnetic"}, "notes_on_the_results": {"notes": ["The remaining notes are on the crystal's structure and ground state.", "The crystal's relaxation began in space group Cmcm with 12 atoms in the primitive cell, and didn't keep that symmetry."]}, "run_times": {"this_property": ["Our DFT code, r²SCAN single point with Bader charges (24 atoms, 216 k-points, spin-polarised): 65 s on 16 vCPUs (AMD EPYC)."]}}